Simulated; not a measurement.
{"formula": "ScInSeS", "space_group": "R3m", "property": "dielectric response", "method": {"name": "r²SCAN perturbation theory, at 0 K", "program": "dft"}, "notes": ["In our tests on crystals that have gaps under 1.5 eV and no Pb or Bi, the electronic permittivity was up to 40% off.", "The indices and the reflectance, at normal incidence, hold well below the gap and above the vibrations, and the polarisability is by Clausius and Mossotti's relation. A single permittivity is a mean over directions, and the single index and the reflectance follow from the mean electronic permittivity. The principal indices are listed lowest first, and the birefringence is their spread.", "Tensors have x along a and y in the plane of a and b, and a Born tensor is that of the atom at its site's listed position, with a row for each direction of the field.", "The listed frequencies are harmonic, at Γ and transverse, with each degenerate set given once. Stability away from Γ wasn't calculated.", "The static permittivity is for a cell that keeps its shape, so it leaves out any part from a piezoelectric strain."], "caution": "Some of these results are doubtful; see the notes after them.", "structure": {"cell": {"a": 3.826, "c": 23.151}, "sites": [["Sc", "3a", 0, 0, 0], ["In", "3a", 0, 0, 0.1696], ["Se", "3a", 0, 0, 0.5954], ["S", "3a", 0, 0, 0.3896]], "relaxed_in": "r²SCAN", "starting_structure": "a calculated one from the Alexandria database"}, "values": {"static_permittivity": 37.4, "electronic_permittivity": 10.0, "ionic_permittivity": 27.4, "refractive_index": 3.17, "principal_refractive_indices": [3.137, 3.137, 3.232], "birefringence": 0.094, "reflectance_below_the_gap": 0.271, "electronic_polarisability_Å3_per_formula_unit": 17.5, "static_permittivity_tensor": [[31.5, 0, 0], [0, 31.5, 0], [0, 0, 49.2]], "electronic_permittivity_tensor": [[9.84, 0, 0], [0, 9.84, 0], [0, 0, 10.4]], "born_charges_e": [{"site": "Sc", "mean": 4.02, "tensor": [[4.49, 0, 0], [0, 4.49, 0], [0, 0, 3.09]]}, {"site": "In", "mean": 2.49, "tensor": [[1.93, 0, 0], [0, 1.93, 0], [0, 0, 3.59]]}, {"site": "Se", "mean": -3.2, "tensor": [[-3.23, 0, 0], [0, -3.23, 0], [0, 0, -3.15]]}, {"site": "S", "mean": -3.3, "tensor": [[-3.19, 0, 0], [0, -3.19, 0], [0, 0, -3.52]]}], "infrared_active_frequencies_cm-1": [47, 72, 138, 211, 233, 298], "permittivity_that_each_adds": [7.13, 12.0, 2.83, 0.01, 4.49, 0.88], "other_optical_frequencies_cm-1": [], "highest_polar_longitudinal_frequency_cm-1": 340}, "ground_state": {"method": "r²SCAN", "program": "dft", "energy_above_hull_meV_per_atom": 78, "magnetic_order": "none"}, "notes_on_the_results": {"notes": ["The k-mesh may be coarse for the vibrations. It wasn't refined further, since a small error in their forces would change the static permittivity by under 4%.", "Of the 27.4 that the ions add to the mean permittivity, 12.0 comes from the vibration at 72 cm⁻¹ (kinetic energy 55% In, 25% Se and 17% S), 7.13 from that at 47 cm⁻¹ (57% In, 18% Se, 14% Sc and 10% S) and 4.49 from that at 233 cm⁻¹ (61% S and 39% Sc). The polar vibrations' mean frequency, weighted by what each adds and taken over inverse squares, is 69 cm⁻¹.", "The lowest optical vibration's kinetic energy is 57% In, 18% Se, 14% Sc and 10% S, and the highest one's 63% Sc and 34% S.", "The remaining notes are on the crystal's structure and ground state.", "At its size, the gap in r²SCAN is typically 20 to 40% too narrow, by our tests, and can be under half the real one."], "on_the_method": {"known_error": "In our tests against measurements, in r²SCAN, electronic permittivities over 5, in transition metals' compounds, were typically 16% too high (12 crystals), and static ones from 20 to 40 were 16% off (20, mostly measured at room temperature)."}}, "run_times": {"this_property": ["r²SCAN DFPT Γ-point phonons, permittivity and Born charges with their ground state (4 atoms, 196 k-points, 784-point k-mesh for the density and further k-points of its own for the field's response): 91 s on 4 vCPUs (Intel Xeon)."]}}